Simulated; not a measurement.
{"formula": "Sr7Hf(BO3)6", "space_group": "R-3", "property": "spin–orbit splittings at the band edges", "method": {"name": "r²SCAN with spin–orbit coupling", "program": "dft", "known_error": "In our tests on 11 semiconductors with no atom heavier than tellurium, r²SCAN's split-off energies were typically 5% under the measured ones (in Carrier and Wei, arXiv:cond-mat/0403409), while its gaps are usually too narrow, and its spin splittings have had only one test against measurement (Sakano et al., arXiv:1205.3005)."}, "notes": ["The bands, and so the gap, were made self-consistent with spin–orbit coupling, with no atom moved.", "The crystal has an inversion, which with time reversal keeps every level twofold, so no band's spins are split.", "Coordinates of k are in the reciprocal axes of the conventional cell.", "The remaining notes are on the crystal's structure and ground state.", "The gap in r²SCAN is typically 20 to 30% too narrow, by our tests."], "values": {"r²SCAN_gap_without_the_coupling_eV": 5.0, "r²SCAN_gap_with_the_coupling_eV": 4.99, "valence_top_at": "near k = (0.03, 0.55, 0.17)", "conduction_bottom_at": "Γ", "valence_spin_splitting_meV": 0, "valence_spin_splitting_coefficient_α_eV_Å": 0, "conduction_spin_splitting_meV": 0, "conduction_spin_splitting_coefficient_α_eV_Å": 0}, "structure": {"cell": {"a": 12.497, "c": 9.411}, "sites": [["Sr", "3a", 0, 0, 0], ["Sr", "18f", 0.0406, 0.4629, 0.3161], ["Hf", "3b", 0, 0, 0.5], ["B", "18f", 0.0554, 0.1989, 0.2429], ["O", "18f", 0.0066, 0.7428, 0.7992], ["O", "18f", 0.04, 0.1561, 0.3844], ["O", "18f", 0.0475, 0.8668, 0.158]], "relaxed_in": "r²SCAN", "starting_structure": "a calculated one from the Materials Cloud three-dimensional crystals database, as copied in the data set Massive Atomic Diversity"}, "ground_state": {"method": "r²SCAN", "program": "dft", "energy_above_hull_meV_per_atom": 0, "magnetic_order": "none"}, "notes_on_the_results": {"notes": ["Without the coupling, neither edge is a threefold level that lies clear of the other bands, so no split-off energy is given."]}, "run_times": {"this_property": ["r²SCAN+SOC single point with band energies (32 atoms, 3×3×3 k-mesh, with a search for the band edges): 11 min on 16 vCPUs (AMD EPYC)."]}}